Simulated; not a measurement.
{"formula": "RhPdAuSn", "space_group": "Pmmm", "property": "plasma frequency and Fermi velocity", "method": {"name": "r²SCAN", "program": "The DFT code and BoltzTraP2 26.3.1", "known_error": "In our tests on 28 metals, its plasma frequencies missed the measured ones by 13% in the median and were mostly too high, most of all in the magnets Fe and FeSn, at 1.7 and 2.6 times the measured."}, "notes": ["BoltzTraP2 interpolated the bands from 9248 irreducible k-points. The sums over the Fermi surface are at 300 K, without spin–orbit coupling. The plasma frequency is Drude's, unscreened. All electrons are taken to have one mean free path λ, which isn't calculated. Correlations that make electrons heavier are left out."], "structure": {"cell": {"a": 3.798, "b": 4.071, "c": 4.241}, "sites": [["Rh", "1a", 0, 0, 0], ["Pd", "1g", 0, 0.5, 0.5], ["Au", "1d", 0.5, 0, 0.5], ["Sn", "1f", 0.5, 0.5, 0]], "relaxed_in": "r²SCAN", "starting_structure": "a calculated one from the Alexandria database"}, "values": {"plasma_frequency_eV": 2.55, "rms_fermi_velocity_1e5_m_per_s": 3.6, "resistivity_times_mean_free_path_1e-16_ohm_m2": 30.3, "lowest_plasma_frequency_eV": 2.2, "highest_plasma_frequency_eV": 2.74, "resistivity_times_mean_free_path_along_best_axis_1e-16_ohm_m2": 28.7, "resistivity_times_mean_free_path_along_worst_axis_1e-16_ohm_m2": 32.8}, "ground_state": {"method": "r²SCAN", "program": "dft", "energy_above_hull_meV_per_atom": 47, "magnetic_order": "none"}, "notes_on_the_results": {"notes": ["The plasma frequency is 2.74 eV along a, 2.67 along b and 2.20 along c, with a root mean square of 2.55. On their own k-mesh, these sums have 0.32 states per eV and atom at the Fermi level.", "The resistivity times λ is 28.7 × 10⁻¹⁶ Ω m² along a, 29.8 along b and 32.8 along c, with a harmonic mean of 30.3."]}, "run_times": {"this_property": ["r²SCAN single point with band energies, 6 runs (4 atoms, 672 k-points): from 11 s to 17 s (both of those: bands at 320 k-points) on 4 vCPUs (AMD EPYC), summing to 84 s.", "r²SCAN single point with band energies, 8 runs (4 atoms, 672 k-points): from 9 s (bands at 1,850 k-points) to 12 s (bands at 1,849 k-points) on 16 vCPUs (AMD EPYC), summing to 83 s.", "BoltzTraP2, band interpolation and Boltzmann transport, 3 runs (4 atoms, 4 bands): from 4 s (195 irreducible k-points) to 11 s (1,224 irreducible k-points) on 4 vCPUs (Intel Xeon), summing to 20 s.", "BoltzTraP2, band interpolation and Boltzmann transport, 2 runs (4 atoms, 4 bands): 38 s (3,432 irreducible k-points) and 4.2 min (9,248 irreducible k-points) on 32 vCPUs.", "Together these used 3.1 vCPU-hours."]}}